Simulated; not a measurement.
{"film": "amorphous In–Ga–Zn oxide (In:Ga:Zn = 4:1:1)", "defect": "an added O₂ molecule", "method": "Plane-wave PAW DFT in our DFT code, at the one k-point (¼, ¼, ¼) and at the film's own fixed lattice. r²SCAN found the structures, with the middle of a smooth cutoff at 330 eV in the searches and then at 540 eV. HSE06, DD-PBE0 and HISS are single points at those structures, at 510 eV. DD-PBE0 has 1/ε∞ = 0.257 of exact exchange, by the film's calculated ε∞, and HISS is a double range-separated hybrid. An even number of electrons was relaxed without spin, and then tested for a lower magnetic state in r²SCAN, but not in the hybrids. \"HSE06, relaxed\" is no single point, but has each structure converged again in HSE06. At each charge DFT relaxed starting structures about the site. Where a first round of those gave a form of the wanted sort, with an even number of electrons, a learned potential proposed more. The lowest form of that sort was taken, which needn't be the lowest in the cell. Where hops were searched, it then settled, step by step, into any lower minimum that it reaches with its charge kept, either over less than 0.2 eV or, if that minimum is no hop away, by a way no higher than its lowest hop. The film wasn't annealed about it. The two added O stay bonded: as a molecule at 0, a superoxide at −1 and a peroxide at −2. Unlike other even forms, the molecule was relaxed with spin, as a triplet, and has to keep at least 1.4 of its spin of 2 on its own atoms. Two separate added O may lie lower, and so may the charge −4, as two oxide ions. The first starts lay within about 3.5 Å of the chosen O, and were followed wherever they relaxed to. No dispersion correction was added, which would lower a molecule's energy in the film. Its turning and rattling are treated as harmonic vibrations, which is crude in a wide void. A formation energy has the Fermi level at the same method's conduction edge, counts O from ½O₂ at rest, and has Kumagai and Oba's correction for a charge's images. A level (q/q′) is the Fermi level at which those charges' lowest forms tie. Unless they say otherwise, levels are counted from the same method's conduction edge in the perfect cell, with its atoms at rest, so a positive one is in the band. The valence edge is that cell's highest filled level, and a level under it means that the holes would rather be in the band. Two charges' forms may lie at different places, and what is calculated from both then includes the energy of that move. A site that has no such form, as one that traps nothing, has no value. Two sites that lead to one form count once. Each quantity is over the sites that have it in all the methods shown, if there are at least four, and a method that lacks over a fifth of its sites isn't shown. Any groups are by the metals about the defect's anion, or for a level or a filling about the O that was taken out.", "film's_making": "The film is modelled by 7 cubic, periodic and stoichiometric cells of 174 atoms, with no surface and no hydrogen of their own. A learned potential cooled each from a melt, at 10 K/ps from 1,900 to 700 K, at no pressure. 1 more of this film's cells was dropped for beginning to crystallise. r²SCAN relaxed the cells to zero pressure, though a cube keeps a shear stress of about 1 GPa, and aged them: it put a vacancy (neutral, and +2) or a proton at each O, or a hydride beside each metal atom, relaxed, undid that and relaxed again, and kept any form that was over 0.04 eV lower with no O–O or metal–metal bond. A wider search can still find lower ones. A sputtered or ALD film isn't made so, and its structure may differ.", "known_errors": {"levels": "At 30 sites of ten such defects in three compositions, r²SCAN's search was repeated with up to twice the starts and other random shakes. Of their 55 forms, 51 kept their energy within 0.05 eV. The other four differed by 0.3 to 0.5 eV (20 to 35% of r²SCAN's mean gap), two each way, so a search can miss a lower form. In cells four times as large, relaxed again in r²SCAN at the lower cutoff and with no new search, 55 formation energies moved by 0.13 eV, and 39 levels by 0.12 (root mean squares; both about 9% of that gap). Those of charged added O, of two holes and of two trapped electrons moved by up to 0.5. At the same structures, 16 r²SCAN levels differed in VASP by 0.04 eV, and 47 formation energies by 0.08 (root mean squares; 3 and 6% of that gap). From each method's conduction edge, 27 two-electron levels of added O, and of N, F or Cl in an O's place, lay on average 0.60 eV higher in r²SCAN than in the RPA with G₀W₀'s edge, and 0.42 higher in HSE06 (20 and 14% of G₀W₀'s gap). DD-PBE0's and HISS's differed from the RPA's by 2 and 4% of it (root mean squares)."}, "lab_check": {"levels": "No energy or level of this defect in an amorphous film was compared with a measurement, so those and their trends with composition are unchecked. We found no sound measured energy of a peroxide of In, Ga or Zn. In crystals, the enthalpies of making Li₂O₂, SrO₂ and BaO₂ from their metals' oxides and O₂ were compared with measured ones, at 298 K and with r²SCAN's harmonic modes. HSE06's were too high by 0.29 eV for each added O (a root mean square; 49% of their size), which misses our bar of 0.2 eV, DD-PBE0's by 49%, HISS's by 41% and r²SCAN's by 27%. HSE06's changes between metals were off by 17% of the measured changes, within our bar of 50%. HSE06's gap of amorphous InGaZnO₄ is 21% under measured ones, and DD-PBE0's and HISS's are 8 to 9% over."}, "density_g/cm³": 6.37, "sites": "7 in 7 cells, each an O that was chosen beside its cell's widest void", "of_which_had_their_hops_searched,_and_so_could_settle_lower": 7, "mean_gap_eV": {"r²SCAN": 1.17, "HSE06": 2.21, "DD-PBE0": 2.96, "HISS": 3.11, "HSE06, relaxed": 2.28}, "sites_with_a_form_from_r²SCAN's_search,_by_charge": {"0": 7, "−1": 7, "−2": 7}, "sites_with_both_even_charges,_by_the_stablest_at_the_conduction_edge": {"r²SCAN": {"−2": 6, "−1": 1}, "HSE06": {"−2": 6, "−1": 1}, "DD-PBE0": {"−2": 7}, "HISS": {"−2": 7}, "HSE06, relaxed": {"−2": 5, "−1": 1}}, "the level (0/−2) from the conduction edge, in eV": {"sites": 6, "mean": {"r²SCAN": -0.26, "HSE06": -0.45, "DD-PBE0": -0.79, "HISS": -0.94, "HSE06, relaxed": -0.49}, "standard_deviation": {"r²SCAN": 0.19, "HSE06": 0.19, "DD-PBE0": 0.19, "HISS": 0.22, "HSE06, relaxed": 0.19}, "least": {"r²SCAN": -0.52, "HSE06": -0.77, "DD-PBE0": -1.1, "HISS": -1.34, "HSE06, relaxed": -0.8}, "most": {"r²SCAN": 0.01, "HSE06": -0.19, "DD-PBE0": -0.52, "HISS": -0.7, "HSE06, relaxed": -0.22}}, "the level (0/−1) from the conduction edge, in eV": {"sites": 6, "mean": {"r²SCAN": -0.34, "HSE06": -0.56, "DD-PBE0": -0.89, "HISS": -1.1, "HSE06, relaxed": -0.6}, "standard_deviation": {"r²SCAN": 0.13, "HSE06": 0.19, "DD-PBE0": 0.19, "HISS": 0.25, "HSE06, relaxed": 0.19}, "least": {"r²SCAN": -0.49, "HSE06": -0.75, "DD-PBE0": -1.09, "HISS": -1.46, "HSE06, relaxed": -0.82}, "most": {"r²SCAN": -0.13, "HSE06": -0.29, "DD-PBE0": -0.62, "HISS": -0.78, "HSE06, relaxed": -0.33}}, "the level (−1/−2) from the conduction edge, in eV": {"sites": 6, "mean": {"r²SCAN": -0.18, "HSE06": -0.35, "DD-PBE0": -0.68, "HISS": -0.78, "HSE06, relaxed": -0.39}, "standard_deviation": {"r²SCAN": 0.36, "HSE06": 0.36, "DD-PBE0": 0.36, "HISS": 0.33, "HSE06, relaxed": 0.33}, "least": {"r²SCAN": -0.61, "HSE06": -0.78, "DD-PBE0": -1.11, "HISS": -1.22, "HSE06, relaxed": -0.78}, "most": {"r²SCAN": 0.35, "HSE06": 0.18, "DD-PBE0": -0.15, "HISS": -0.3, "HSE06, relaxed": 0.12}}, "the correlation energy U, which is the second electron's level less the first's, in eV": {"sites": 6, "mean": {"r²SCAN": 0.16, "HSE06": 0.21, "DD-PBE0": 0.22, "HISS": 0.32, "HSE06, relaxed": 0.2}, "standard_deviation": {"r²SCAN": 0.39, "HSE06": 0.42, "DD-PBE0": 0.43, "HISS": 0.39, "HSE06, relaxed": 0.38}, "least": {"r²SCAN": -0.25, "HSE06": -0.29, "DD-PBE0": -0.29, "HISS": -0.16, "HSE06, relaxed": -0.25}, "most": {"r²SCAN": 0.68, "HSE06": 0.73, "DD-PBE0": 0.74, "HISS": 0.8, "HSE06, relaxed": 0.69}}, "the formation energy at charge 0, in eV": {"sites": 6, "mean": {"r²SCAN": 0.65, "HSE06": 1.1, "DD-PBE0": 1.09, "HISS": 1.0, "HSE06, relaxed": 1.08}, "standard_deviation": {"r²SCAN": 0.28, "HSE06": 0.31, "DD-PBE0": 0.31, "HISS": 0.31, "HSE06, relaxed": 0.32}, "least": {"r²SCAN": 0.21, "HSE06": 0.65, "DD-PBE0": 0.65, "HISS": 0.61, "HSE06, relaxed": 0.62}, "most": {"r²SCAN": 0.98, "HSE06": 1.56, "DD-PBE0": 1.54, "HISS": 1.49, "HSE06, relaxed": 1.55}}, "the formation energy at charge −1, in eV": {"sites": 6, "mean": {"r²SCAN": 0.31, "HSE06": 0.55, "DD-PBE0": 0.19, "HISS": -0.1, "HSE06, relaxed": 0.49}, "standard_deviation": {"r²SCAN": 0.31, "HSE06": 0.35, "DD-PBE0": 0.35, "HISS": 0.36, "HSE06, relaxed": 0.36}, "least": {"r²SCAN": -0.12, "HSE06": 0.1, "DD-PBE0": -0.25, "HISS": -0.49, "HSE06, relaxed": 0.05}, "most": {"r²SCAN": 0.63, "HSE06": 0.96, "DD-PBE0": 0.6, "HISS": 0.37, "HSE06, relaxed": 0.91}}, "the formation energy at charge −2, in eV": {"sites": 7, "mean": {"r²SCAN": 0.15, "HSE06": 0.21, "DD-PBE0": -0.48, "HISS": -0.89, "HSE06, relaxed": 0.11}, "standard_deviation": {"r²SCAN": 0.27, "HSE06": 0.3, "DD-PBE0": 0.3, "HISS": 0.35, "HSE06, relaxed": 0.3}, "least": {"r²SCAN": -0.23, "HSE06": -0.27, "DD-PBE0": -0.96, "HISS": -1.5, "HSE06, relaxed": -0.36}, "most": {"r²SCAN": 0.61, "HSE06": 0.71, "DD-PBE0": 0.03, "HISS": -0.37, "HSE06, relaxed": 0.61}}}